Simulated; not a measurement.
{"formula": "Li2CdMnF6", "space_group": "R3", "property": "electric field gradients and quadrupole couplings", "method": {"name": "r²SCAN+U (U = 1.7 eV on Mn)", "program": "dft", "known_error": "In our tests on 74 crystals, none a known magnet or with a U, 83 quadrupole couplings lay typically 10% from the measured ones, but small ones can be far off, and in four salts with nearly degenerate d orbitals Fe's Mössbauer splittings were mostly 1.6 to 3 times too large."}, "notes": ["The gradients are for atoms at rest. Vzz is the tensor's principal value of largest size. A coupling is the size of eQVzz/h, for the isotope's tabulated quadrupole moment Q (Stone, IAEA, INDC(NDS)-0833, 2021). A site's number counts its element's sites in the structure's order.", "The gradients are those of the magnetic state, whose order, uneven filling of the orbitals or slight distortion can give a site a gradient or an asymmetry that the structure's symmetry forbids. Where it makes a site's atoms differ, the largest is given. An NQR line leaves out the hyperfine field of that order, which would split it.", "The remaining notes are on the crystal's structure and ground state.", "In our tests on five chlorides and bromides, the gap in r²SCAN with a U was up to 1.5 eV too narrow. We have tested no fluoride, whose gap may be several eV too narrow.", "r²SCAN+U can choose the wrong magnetic order, or give one to a crystal that really has none."], "caution": "The crystal's structure or ground state is in some doubt; see the notes after the results.", "structure": {"cell": {"a": 5.286, "c": 14.02}, "sites": [["Li", "3a", 0, 0, 0], ["Li", "3a", 0, 0, 0.497], ["Cd", "3a", 0, 0, 0.2147], ["Mn", "3a", 0, 0, 0.7098], ["F", "9b", 0.0108, 0.6402, 0.7667], ["F", "9b", 0.0165, 0.3948, 0.2696]], "relaxed_in": "r²SCAN+U (U = 1.7 eV on Mn)", "starting_structure": "a calculated one from the Alexandria database"}, "values": {"sites": {"Li1": {"Vzz_1e21_V_per_m2": 0.046, "asymmetry": 0.0, "isotope": "7Li", "quadrupole_coupling_size_MHz": 0.045, "highest_NQR_line_MHz": 0.022}, "Li2": {"Vzz_1e21_V_per_m2": 0.031, "asymmetry": 0.0, "isotope": "7Li", "quadrupole_coupling_size_MHz": 0.03, "highest_NQR_line_MHz": 0.015}, "Cd": {"Vzz_1e21_V_per_m2": 4.72, "asymmetry": 0.0}, "Mn": {"Vzz_1e21_V_per_m2": 1.9, "asymmetry": 0.0, "Vzz_axis": "along c", "isotope": "55Mn", "quadrupole_coupling_size_MHz": 15.2, "highest_NQR_line_MHz": 4.56}, "F1": {"Vzz_1e21_V_per_m2": 4.13, "asymmetry": 0.46}, "F2": {"Vzz_1e21_V_per_m2": 4.82, "asymmetry": 0.28}}}, "ground_state": {"method": "r²SCAN+U", "program": "dft", "energy_above_hull_meV_per_atom": 34, "magnetic_order": "ferromagnetic", "kind_of_order_is_decided_in_this_method": false}, "notes_on_the_results": {"notes": ["By Löwdin's projections, Mn's d orbitals hold 5.19 electrons, and dxy + dx²−y² − (dxz + dyz)/2 − dz² is +0.01, with z along the axis of Vzz. These counts move charge from anions to cations, so they compare only between sites with like neighbours, and to about 0.03 electron. A positive imbalance makes Vzz more positive, but uneven p orbitals, which aren't counted, often outweigh it.", "The remaining notes are on the crystal's structure and ground state.", "The magnetic order is undecided, since the lowest states are too close to rank with confidence.", "The gap depends on the order: in r²SCAN+U and on the same k-points, another state, with opposed spins and no net moment, has a gap that is 0.18 eV wider."]}, "run_times": {"this_property": ["r²SCAN+U single point with electric field gradients (10 atoms, 392 k-points, spin-polarised): 17 s on 16 vCPUs (Intel Xeon).", "r²SCAN+U single point (10 atoms, 392 k-points, spin-polarised): 20 s on 16 vCPUs (Intel Xeon).", "Together these used 9.9 vCPU-minutes."]}}